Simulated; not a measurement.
{"property": "formation energy and charge levels of a defect in a 2D semiconductor or insulator", "host": "monolayer MoS₂ (2H)", "formula": "MoS2", "defect": "F on a site of S beside a vacancy on a site of S across the layer", "symbol": "F_S–v_S(across)", "series": ["Atoms on a site of S, beside a vacancy on a site of S across the layer, in monolayer MoS₂, with what is put in changing", "Monolayers with F on the site of an anion beside a vacancy on the site of an anion across the layer, with the host changing"], "method": "Plane-wave PAW DFT in our DFT code, on a free-standing monolayer that repeats only in its plane, with no symmetry and no vibrations. r²SCAN+rVV10 made 73 rough relaxations in a cell of 48 sites at one k-point, from different sites, remade bonds, random moves and net spins, and from the lowest neutral shapes among 120 relaxations in the learned potential PET-MAD and in another. r²SCAN+rVV10 relaxed the lowest few at each charge in the main cell of 108 sites at Γ, and HSE06, which has no dispersion here, relaxed the lowest few of those, and each charge's shape at the next. r²SCAN+rVV10 also tried HSE06's lowest. rev-vdW-DF2 relaxed only r²SCAN+rVV10's lowest, or failing that HSE06's. Each of these three functionals has its own lattice, which is held. Forces were brought under 0.025 eV/Å. The charges from −2 to +2 were tried. The screened hybrid is a single point on HSE06's structure. It is r²SCAN with a share of exact exchange that follows the sheet's calculated screening, from 6% at short range to 100% at long range. Spin–orbit coupling is only in the values that name it, which are single points with any moment along the normal. Each listed charge's lowest state in the main cell was tested by our DFT code's search for lower electronic states. A charged cell is corrected to a lone defect by our own form of the dielectric-slab correction (after Komsa and others, Phys. Rev. X 4, 031044), with r²SCAN+rVV10's static polarisabilities and the far atoms' potentials.", "lab_check_and_known_error": "This kind missed its lab check for levels, sites and ionisation energies, and passed it for the type of doping. The levels were measured by tunnelling in Mo and W dichalcogenides on substrates, while these sheets are free, and are themselves uncertain by 0.1 to 0.35 eV. With spin–orbit shifts added, HSE06's one-electron levels missed 21 measured depths by 0.30 eV on average (14% of the gap, against a mark of 10%), mostly by being shallower, and ordered 87% of clearly different pairs rightly. Its charge transition levels missed 12 by 0.29 eV (15%), the screened hybrid's by 0.27 (14%), and both ordered only 55% rightly. HSE06 had the measured type of doping in 24 of 26 cases, and the site, shape or spin in 10 of 14, some of them measured on thicker crystals, and two hosts' ionisation energies missed by 3% on average. Before doubtful measurements were set aside those were 25 of 29, 10 of 15 and, for three hosts, 6%. No formation energy was checked against a measurement. In r²SCAN+rVV10, and mostly in Mo and W dichalcogenides, a cell about twice as large moved formation energies and levels by 0.02 eV on average (under 1% of the mean energy or gap), though a shallow carrier's can move by 0.2. In that functional VASP repeated 49 formation energies to 0.02 eV on average (0.7% of their mean size), and 99 levels to under 0.01 eV (0.3% of the gap). In 59 cases from across this kind, a search with three times the starts found an HSE06 state that was over 0.1 eV lower (4% of a typical gap) at 10 of 195 charges, by up to 0.85 eV, though at none in a Mo or W dichalcogenide.", "definitions": "A defect counts as named while its guests stay near their sites and no other atom leaves its own by most of a bond. Other defects of the same atoms, such as swaps, weren't searched in full. Charge transition levels are thermodynamic, between the lowest shapes and spins found at each charge, and include the weakly screened energy of charging a sheet in vacuum. Of the band gaps, only the screened hybrid's and G₀W₀'s have that energy too, so a level just beyond another method's edge (a negative depth) can be inside a free sheet's gap. The screened hybrid's depths can be a few tenths of an eV too large, as its gap is mostly wider than G₀W₀'s and lacks spin–orbit coupling. A substrate or a dielectric would narrow the gap, and make donors and acceptors shallower. A carrier spreads over the cell if its mean weight on the outer half of the atoms is over 60% of that on all. A charge that is only such a carrier isn't counted, and a method that doesn't hold a charge has no value for its levels. A defect that is positive at mid-gap acts as a donor, and one that is negative as an acceptor, while a neutral one may still be a deep trap. There two charges are given where a level lies within 0.1 eV, and a neutral defect's spread carrier counts as given up. The screening length is 2π times the in-plane polarisability. One-electron levels are Kohn–Sham eigenvalues above that method's valence band, aligned by the far atoms with no charge correction. They're among the ten bands on either side of the last filled one, less those that spread over the cell. Without spin or spin–orbit coupling each holds two electrons. HSE06's solid reservoirs have r²SCAN+rVV10's cells, which are scaled to its own minimum unless they hold layers, chains or molecules. In a limit that is rich in one of the host's elements, the monolayer sets the other's, and no further compound is considered. A method in which the monolayer is unstable against its elements has no such limits. Heights count from the bent sheet, and nearest atoms are in Å from the defect's middle, with z along the normal. Moments are Hirshfeld's. A small v is a vacancy.", "notes": ["At the charge +2, r²SCAN+rVV10 didn't hold a further hole at the defect.", "In HSE06 the level to the charge -2 lies well inside the conduction band, and isn't listed."], "host_values": {"lattice_constants_Å": {"HSE06": [3.15], "r²SCAN+rVV10": [3.172], "rev-vdW-DF2": [3.17]}, "bonds_in_HSE06_Å": {"Mo–S": [2.39]}, "band_gap_eV": {"HSE06": 2.22, "screened hybrid": 2.75, "r²SCAN+rVV10": 1.77, "rev-vdW-DF2": 1.73, "r²SCAN+rVV10 with spin–orbit coupling": 1.73, "G₀W₀ from r²SCAN, on HSE06's structure": 2.49}, "valence_band_from_the_vacuum_eV": {"HSE06": -6.38, "screened hybrid": -6.66, "r²SCAN+rVV10": -6.16, "rev-vdW-DF2": -6.16, "r²SCAN+rVV10 with spin–orbit coupling": -6.12}, "static_screening_length_in_r²SCAN+rVV10_Å": 42.2, "formation_energy_eV_per_formula_unit": {"HSE06": -2.92, "r²SCAN+rVV10": -2.78, "rev-vdW-DF2": -2.68}}, "formation_energy_when_neutral_eV": {"from F₂ gas and α-S": {"HSE06": 2.26, "r²SCAN+rVV10": 2.0, "rev-vdW-DF2": 2.13}, "on the two limits": "They are lower bounds, since a guest's own compounds with the host's elements may form first, which can raise them by several eV.", "Mo-rich, with F from F₂ gas": {"HSE06": -0.66, "r²SCAN+rVV10": -0.78, "rev-vdW-DF2": -0.55}, "S-rich, with F from F₂ gas": {"HSE06": 2.26, "r²SCAN+rVV10": 2.0, "rev-vdW-DF2": 2.13}}, "energy_to_part_it_into_its_two_neutral_defects_eV": {"HSE06": 0.31, "r²SCAN+rVV10": 0.32, "rev-vdW-DF2": 0.3}, "charge_with_the_Fermi_level_at_mid_gap": {"HSE06": "0", "screened hybrid": "0", "r²SCAN+rVV10": "0", "rev-vdW-DF2": "0"}, "charges_stable_within_the_gap": {"HSE06": [1, 0, -1], "screened hybrid": [1, 0, -1]}, "charge_transition_levels": [{"transition": "(+1/0)", "from_the_vacuum_eV": {"HSE06": -5.6, "screened hybrid": -5.56, "r²SCAN+rVV10": -5.55, "rev-vdW-DF2": -5.51, "r²SCAN+rVV10 with spin–orbit coupling": -5.55}, "above_the_valence_band_eV": {"HSE06": 0.78, "screened hybrid": 1.1, "r²SCAN+rVV10": 0.61, "rev-vdW-DF2": 0.65, "r²SCAN+rVV10 with spin–orbit coupling": 0.57}, "below_the_conduction_band_eV": {"HSE06": 1.44, "screened hybrid": 1.65, "r²SCAN+rVV10": 1.16, "rev-vdW-DF2": 1.08, "r²SCAN+rVV10 with spin–orbit coupling": 1.16}}, {"transition": "(0/-1)", "from_the_vacuum_eV": {"HSE06": -4.53, "screened hybrid": -4.48, "r²SCAN+rVV10": -4.49, "rev-vdW-DF2": -4.45, "r²SCAN+rVV10 with spin–orbit coupling": -4.48}, "above_the_valence_band_eV": {"HSE06": 1.85, "screened hybrid": 2.18, "r²SCAN+rVV10": 1.67, "rev-vdW-DF2": 1.71, "r²SCAN+rVV10 with spin–orbit coupling": 1.64}, "below_the_conduction_band_eV": {"HSE06": 0.37, "screened hybrid": 0.57, "r²SCAN+rVV10": 0.09, "rev-vdW-DF2": 0.02, "r²SCAN+rVV10 with spin–orbit coupling": 0.09}}], "agreement_of_the_methods": "HSE06, r²SCAN+rVV10 and rev-vdW-DF2 agree on the sign of the formation energy from the elements, and span 0.26 eV, or 12% of the largest. HSE06, screened hybrid, r²SCAN+rVV10 and rev-vdW-DF2 agree on its charge at mid-gap. From the vacuum, the 4 functionals' (+1/0) levels span 0.09 eV, or 4% of HSE06's gap. From the vacuum, the 4 functionals' (0/-1) levels span 0.08 eV, or 4% of HSE06's gap.", "states": [{"charge": 1, "method": "HSE06", "net_spin_μB": 0, "structure": "One F lies 0.24 Å inwards from a site of S, with 3 Mo at 2.15 Å. A site of S is empty, and around it Mo–Mo is 2.97 Å, against 3.15 Å in the perfect sheet. The two sites are 3.10 Å apart, one above the other.", "Bader_charges_e": ["F -0.71"], "one_electron_levels_in_the_gap_eV": {"HSE06": ["1.56 (×2): empty, 70% on Mo, 29% on S", "2.22: empty, 64% on Mo, 27% on S, 9% on F"], "r²SCAN+rVV10 with spin–orbit coupling": ["1.02 (×2): empty", "1.08 (×2): empty", "1.61 (×2): empty"]}, "charge_correction_eV": 0.75, "nearest_atoms": ["F 0.00 0.00 1.34", "Mo 0.00 -1.72 0.05", "Mo -1.49 0.86 0.05", "Mo 1.49 0.86 0.04", "S 1.54 2.63 -1.52", "S -1.54 2.63 -1.52", "S 1.51 -2.65 -1.52", "S 3.05 0.02 -1.52", "S -3.05 0.02 -1.51", "S -1.51 -2.65 -1.51", "S 1.57 2.66 1.58", "S -3.09 0.02 1.58", "S -1.57 2.66 1.58", "S 1.52 -2.69 1.58", "S -1.52 -2.69 1.58", "S 3.09 0.02 1.58"]}, {"charge": 0, "method": "HSE06", "net_spin_μB": 1, "structure": "One F lies 0.23 Å inwards from a site of S, with 3 Mo at 2.16 Å. A site of S is empty, and around it Mo–Mo is 2.95 (×2) and 3.09 Å, against 3.15 Å in the perfect sheet. The two sites are 3.10 Å apart, one above the other.", "largest_moments_μB": ["Mo 0.56", "Mo 0.55", "Mo -0.18", "Mo -0.09"], "Bader_charges_e": ["F -0.72"], "one_electron_levels_in_the_gap_eV": {"HSE06": ["0.72: up, filled, 69% on Mo, 30% on S", "1.94: up, empty, 73% on Mo, 26% on S", "0.09: down, filled, 65% on Mo, 34% on S", "1.99: down, empty, 73% on Mo, 26% on S", "2.08: down, empty, 67% on Mo, 32% on S"], "r²SCAN+rVV10 with spin–orbit coupling": ["0.07: filled", "0.82: filled", "1.41: empty", "1.47: empty", "1.54: empty"]}, "nearest_atoms": ["F 0.00 0.01 1.36", "Mo 0.00 -1.69 0.04", "Mo -1.54 0.82 0.08", "Mo 1.54 0.82 0.08", "S -1.51 -2.63 -1.51", "S 1.52 -2.63 -1.51", "S 1.55 2.60 -1.49", "S -1.55 2.60 -1.49", "S -3.07 0.00 -1.51", "S 3.07 0.00 -1.51", "S -1.53 -2.69 1.57", "S 1.53 -2.69 1.58", "S 1.56 2.68 1.59", "S -1.56 2.68 1.59", "S -3.13 0.00 1.61", "S 3.13 0.00 1.61"]}, {"charge": -1, "method": "HSE06", "net_spin_μB": 2, "structure": "One F lies 0.23 Å inwards from a site of S, with 3 Mo at 2.16 Å. A site of S is empty, and around it Mo–Mo is 3.03 Å, against 3.15 Å in the perfect sheet. The two sites are 3.10 Å apart, one above the other.", "largest_moments_μB": ["Mo 0.66", "Mo 0.66", "Mo 0.66", "Mo -0.10", "Mo -0.10", "Mo -0.10"], "Bader_charges_e": ["F -0.73"], "one_electron_levels_in_the_gap_eV": {"HSE06": ["0.02: up, filled, 65% on Mo, 34% on S", "1.06 (×2): up, filled, 72% on Mo, 28% on S", "0.48: down, filled, 72% on Mo, 26% on S"], "r²SCAN+rVV10 with spin–orbit coupling": ["0.05: filled", "0.36: filled", "1.14: filled", "1.21: filled"]}, "charge_correction_eV": 0.76, "nearest_atoms": ["F 0.00 0.00 1.37", "Mo 0.00 -1.75 0.09", "Mo -1.51 0.87 0.09", "Mo 1.51 0.87 0.09", "S 1.54 2.63 -1.50", "S -1.54 2.63 -1.50", "S 1.51 -2.65 -1.50", "S 3.05 0.01 -1.50", "S -3.05 0.01 -1.50", "S -1.51 -2.65 -1.50", "S -1.56 2.71 1.60", "S 3.13 0.00 1.60", "S 1.56 2.71 1.60", "S -3.13 0.00 1.60", "S -1.57 -2.71 1.60", "S 1.57 -2.71 1.60"], "next_states_found": [{"higher_by_eV": {"HSE06": 0.15}, "net_spin_μB": 0, "structure": "One F lies 0.23 Å inwards from a site of S, with 3 Mo at 2.16 Å. A site of S is empty, and around it Mo–Mo is 2.89 and 3.07 (×2) Å, against 3.15 Å in the perfect sheet. The two sites are 3.10 Å apart, one above the other. Its moments are opposed (a broken-symmetry state), so this isn't a true gap between multiplets."}, {"higher_by_eV": {"HSE06": 0.2}, "net_spin_μB": 0, "structure": "One F lies 0.21 Å inwards from a site of S, with 3 Mo at 2.16 Å. A site of S is empty, and around it Mo–Mo is 2.75, 3.06 and 3.09 Å, against 3.15 Å in the perfect sheet. The two sites are 3.10 Å apart, one above the other. Of the host's atoms, these have drawn together: Mo–Mo from 3.15 to 2.75 Å."}]}], "run_times": ["r²SCAN+rVV10 single point in our DFT code (48 atoms): 16 s on 4 vCPUs (AMD EPYC).", "r²SCAN+rVV10 rough relaxations of the search, up to eight in turn, in our DFT code, 18 runs (47 atoms): 25 to 1,633 s each on 4 vCPUs (AMD EPYC, Intel Xeon).", "relaxations with a learned potential, and not DFT (47 atoms): 10 s on one shared H100.", "relaxations with the learned potential PET-MAD, and not DFT (47 atoms): 95 s on 16 vCPUs (AMD EPYC).", "r²SCAN+rVV10 single point in our DFT code, 6 runs (107 to 108 atoms): 28 to 169 s each on 16 vCPUs (AMD EPYC, Intel Xeon).", "r²SCAN+rVV10 relaxation in our DFT code, 10 runs (107 atoms): 44 to 409 s each on 16 vCPUs (AMD EPYC, Intel Xeon).", "HSE06 single point in our DFT code (108 atoms): 13 s on one H200.", "HSE06 relaxation in our DFT code, 9 runs (107 atoms): 11 to 50 s each on one H100.", "HSE06 search for a lower electronic state in our DFT code, 4 runs (107 atoms): 42 to 68 s each on one H100.", "r²SCAN+rVV10 search for a lower electronic state in our DFT code, 6 runs (107 atoms): 252 to 673 s each on 16 vCPUs (AMD EPYC, Intel Xeon).", "screened hybrid single point in our DFT code (108 atoms): 24 s on one H200.", "screened hybrid single point with a search for a lower electronic state in our DFT code, 4 runs (107 atoms): 38 to 136 s each on one H100.", "rev-vdW-DF2 single point in our DFT code (108 atoms): 30 s on 16 vCPUs (AMD EPYC).", "rev-vdW-DF2 relaxation with a search for a lower electronic state in our DFT code, 4 runs (107 atoms): 396 to 723 s each on 16 vCPUs (Intel Xeon).", "r²SCAN+rVV10 spin–orbit single point in our DFT code (108 atoms): 11 s on one H200.", "r²SCAN+rVV10 spin–orbit single point with a search for a lower electronic state in our DFT code, 4 runs (107 atoms): 17 to 50 s each on one H100."]}